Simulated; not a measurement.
{"formula": "Zn2Te2O7", "space_group": "P1", "property": "spin–orbit splittings at the band edges", "method": {"name": "r²SCAN with spin–orbit coupling", "program": "dft", "known_error": "In our tests on 11 semiconductors with no atom heavier than tellurium, r²SCAN's split-off energies were typically 5% under the measured ones (in Carrier and Wei, arXiv:cond-mat/0403409), while its gaps are usually too narrow, and its spin splittings have had only one test against measurement (Sakano et al., arXiv:1205.3005)."}, "notes": ["The bands, and so the gap, were made self-consistent with spin–orbit coupling, with no atom moved.", "Coordinates of k are in the reciprocal axes of the conventional cell.", "The remaining notes are on the crystal's structure and ground state.", "The gap of an oxide of Zn, Cd, In or tetravalent Sn in r²SCAN is often half the real one."], "structure": {"cell": {"a": 5.265, "b": 5.354, "c": 10.575, "alpha": 97.47, "beta": 90.92, "gamma": 93.47}, "sites": [["Zn", "1a", 0, 0, 0], ["Zn", "1a", 0.1042, 0.6268, 0.2624], ["Zn", "1a", 0.4965, 0.0286, 0.7949], ["Zn", "1a", 0.6152, 0.7239, 0.4783], ["Te", "1a", 0.194, 0.0957, 0.514], ["Te", "1a", 0.4019, 0.5307, 0.0059], ["Te", "1a", 0.6158, 0.22, 0.2589], ["Te", "1a", 0.9386, 0.5652, 0.7526], ["O", "1a", 0.1096, 0.2694, 0.679], ["O", "1a", 0.1253, 0.7158, 0.0823], ["O", "1a", 0.2549, 0.6762, 0.8399], ["O", "1a", 0.273, 0.2083, 0.9313], ["O", "1a", 0.3136, 0.8567, 0.3794], ["O", "1a", 0.3415, 0.3788, 0.1802], ["O", "1a", 0.3695, 0.3622, 0.4509], ["O", "1a", 0.4174, 0.9348, 0.6151], ["O", "1a", 0.7026, 0.3593, 0.8222], ["O", "1a", 0.7766, 0.5379, 0.3232], ["O", "1a", 0.7936, 0.8501, 0.8486], ["O", "1a", 0.7872, 0.2118, 0.1036], ["O", "1a", 0.866, 0.0558, 0.4468], ["O", "1a", 0.8978, 0.6748, 0.5978]], "relaxed_in": "r²SCAN", "starting_structure": "a calculated one from the Alexandria database"}, "values": {"r²SCAN_gap_without_the_coupling_eV": 2.23, "r²SCAN_gap_with_the_coupling_eV": 2.23, "valence_top_at": "near k = (0.38, 0.33, −0.56)", "conduction_bottom_at": "near k = (0.01, 0.01, −0.07)", "valence_spin_splitting_meV": 2, "conduction_spin_splitting_meV": 4, "conduction_spin_splitting_coefficient_α_eV_Å": "under 0.05"}, "ground_state": {"method": "r²SCAN", "program": "dft", "energy_above_hull_meV_per_atom": 85, "magnetic_order": "none"}, "notes_on_the_results": {"notes": ["Without the coupling, neither edge is a threefold level that lies clear of the other bands, so no split-off energy is given.", "Spins at the valence edge: the band's two branches lie 2.1 meV apart. The edge is a valley away from the k-points at which time reversal makes them meet, so it has no linear coefficient.", "Spins at the conduction edge: the band's two branches lie 3.8 meV apart. The edge lies 0.044 Å⁻¹ from Γ, where time reversal makes them meet, and under 1 meV lower than the band there. Near Γ they have no splitting that is linear in k, or one with a coefficient under 0.05 eV Å. The fit gives about 0.047, which is too small to be resolved here."]}, "run_times": {"this_property": ["r²SCAN+SOC single point with band energies (22 atoms, 36 k-points, with a search for the band edges over many further k-points): 77 s on 16 vCPUs (AMD EPYC)."]}}